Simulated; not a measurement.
{"formula": "Ag(HF2)2", "space_group": "Fddd", "property": "refractive index and optical absorption", "method": {"name": "r²SCAN+rVV10 by independent particles, moved to HSE06's gap, without excitons, local fields, phonons or spin–orbit coupling", "program": "dft", "known_error": "We have no test on magnets, and in our tests on 54 other crystals with direct gaps over 1.2 eV, it missed the refractive index measured below the gap by 3% on average."}, "notes": ["The onsets share the error of HSE06's gap. We have no test on such magnets, and in our tests on 44 magnetic insulators of 3d metals HSE06 missed the measured gap by 0.7 eV on average.", "The remaining notes are on the crystal's structure and ground state.", "A non-collinear magnetic order, of which none was calculated, may be lower.", "Without a U, the gap in r²SCAN+rVV10 of a compound with moments on an open d shell can be several times too narrow.", "r²SCAN+rVV10 can choose the wrong magnetic order, or give one to a crystal that really has none."], "caution": "Some of these results are doubtful; see the notes after them.", "values": {"refractive_index_at_long_wavelengths": 1.65, "electronic_permittivity": 2.76, "refractive_index_at_589_nm": 1.73, "refractive_index_at_589_nm_by_polarisation": {"along a": 2.1, "along b": 1.45, "along c": 1.65}, "birefringence_at_long_wavelengths": 0.477, "birefringence_at_589_nm": 0.644, "abbe_number": 7.6, "onset_of_direct_absorption_at_1_per_μm_eV": 3.17, "onset_above_band_gap_eV": 0.04, "onset_of_direct_absorption_at_10_per_μm_eV": 3.22, "direct_absorption_at_589_nm_per_μm": 0, "efficiency_of_an_ideal_solar_cell_0.5_μm_thick_by_direct_absorption_percent": 3.0}, "structure": {"origin_choice": 2, "cell": {"a": 5.217, "b": 10.018, "c": 11.518}, "sites": [["Ag", "8a", 0.125, 0.125, 0.125], ["H", "16g", 0.125, 0.125, 0.5026], ["F", "32h", 0.0904, 0.3595, 1.0041]], "relaxed_in": "r²SCAN+rVV10", "starting_structure": "a calculated one, made by putting other elements into a structure from the Materials Project or the Crystallography Open Database and relaxing it with the learned potential PET-OMat"}, "ground_state": {"method": "r²SCAN+rVV10", "program": "dft", "energy_above_hull_meV_per_atom": 51, "magnetic_order": "antiferromagnetic"}, "notes_on_the_results": {"notes": ["Every transition is moved up by 1.85 eV, which makes the least direct gap 3.13 eV, as in HSE06. That is also its band gap.", "The transition across r²SCAN+rVV10's least direct gap is forbidden or nearly so: its Kane energy 2|p|²/m is under 0.01 eV. No transition at that point up to 3.0 eV higher has a mean Kane energy of 1 eV. But absorption is strong just above that gap, so the transition across the least direct gap doesn't describe the edge.", "The polarisations' onsets lie close together: their spread, from where one reaches 1 per μm to where all do, is 0.08 eV.", "Up to 10 eV, the mean ε₂, smoothed by 0.1 eV, has peaks of 5.4 at 3.3 eV, 0.76 at 4.5 eV and 2.7 at 6.0 eV.", "The mean indices, the absorption, its onsets and the efficiency are from n and k averaged over the three principal polarisations, whose permittivities are the eigenvalues of the complex tensor. The electronic permittivity is the mean of those eigenvalues in the static limit, and so needn't be the mean index squared.", "Sunlight (AM1.5G) offers 1.3 mA/cm² above the band gap of 3.13 eV, of which a film 500 nm thick on a mirror, with no reflection at its front, absorbs 1.2. With only the radiative loss of a perfect absorber with that gap, a film's efficiency would be 3.0%. That is as uncertain as the absorption near the edge.", "The shift exceeds the gap that it corrects, so the strength of the absorption near the edge is uncertain. Where that absorption is strong, the index is uncertain too, even at long wavelengths. In a magnet one shift for all transitions is crude, and those within an ion's own shell, which colour many such crystals, are missing. Its magnetic order, with its orbitals, has less symmetry than the given structure, and so adds to any difference between polarisations. Domains, or warmth, would average that part out. Local fields would lower the index and the absorption most for light polarised perpendicular to its chains.", "The order of its spins splits polarisations that the given structure makes alike, so the spread of the onsets is unsure, and the birefringence may owe something to that order.", "The remaining notes are on the crystal's structure and ground state.", "In its magnetic order, a distortion strains the crystal by up to 1.7% and shifts atoms by up to 0.06 Å, which is averaged out in the structure that is given."]}, "run_times": {"this_property": ["HSE06 single point with band energies (28 atoms, 24 k-points, bands at 6 k-points, spin-polarised): 36 s on 16 vCPUs (AMD EPYC).", "r²SCAN+rVV10 single point with independent-particle optics (28 atoms, 140 k-points, 170 bands, k·p interpolation between the k-points, spin-polarised): 3.1 min on 16 vCPUs (Intel Xeon).", "r²SCAN+rVV10 single point with independent-particle optics (28 atoms, 140 k-points, 1 k-point for the optics, 35 empty bands, spin-polarised): 2.9 min on 16 vCPUs (Intel Xeon).", "Together these used 1.8 vCPU-hours."]}}